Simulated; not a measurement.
{"formula": "HfAu6Zn6", "space_group": "P6/mmm", "property": "Bader charges", "method": {"name": "r²SCAN, with Bader's analysis of the density", "program": "our DFT code", "known_error": "In our tests on over 100 crystals, our DFT code's and VASP's mean charges of an element differed by 0.01 e in the median, and by about 0.3 e at most, in perchlorates, where our DFT code's match a calculation with all the electrons."}, "notes": ["Sites are numbered by element in the order of the structure's list, and are given only where an element's atoms differ by 0.05 e or more.", "A Bader charge is not an oxidation state: in a salt it's usually smaller, and in an alloy it also counts how the atoms share the space.", "Our own script averages the atoms' charges, and gives any maximum of the density on a bond between two like atoms of a non-metal or metalloid to those atoms.", "Electrons between the atoms, as in an electride, count as an atom's unless the density has a maximum there.", "The values leave out spin–orbit coupling."], "values": {"mean_charges_e": {"Hf": 1.9, "Au": -0.74, "Zn": 0.42}, "charges_of_unlike_sites_e": {"Au1": -1.08, "Au2": -0.44, "Au3": -0.7}, "mean_basin_volumes_Å3": {"Hf": 14.4, "Au": 21.1, "Zn": 11.4}}, "structure": {"cell": {"a": 5.178, "c": 8.999}, "sites": [["Hf", "1a", 0, 0, 0], ["Au", "2c", "1/3", "2/3", 0], ["Au", "2d", "1/3", "2/3", 0.5], ["Au", "2e", 0, 0, 0.3314], ["Zn", "6i", 0.5, 0, 0.2507]], "relaxed_in": "r²SCAN", "starting_structure": "a calculated one from the Alexandria database"}, "ground_state": {"method": "r²SCAN", "program": "our DFT code", "energy_above_hull_meV_per_atom": 19, "magnetic_order": "none"}, "run_times": {"this_property": ["Our DFT code, r²SCAN single point with Bader charges (13 atoms, 600 k-points): 58 s on 4 vCPUs (Intel Xeon)."]}}